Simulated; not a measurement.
{"formula": "ScMg2Ir2", "space_group": "Cmmm", "property": "optical response and colour of a metal", "method": {"name": "r²SCAN", "program": "dft", "known_error": "In our tests on 21 metals, its reflectance near 633 nm missed the measured one by 4 percentage points in the median, but by 19 to 28 in copper, TiN and AuAl₂, and in an earlier test by 38 in VN."}, "notes": ["The spectrum is that of independent particles, without local fields or spin–orbit coupling. The free electrons' damping isn't calculated, but taken as 0.1 eV. The transitions between bands are smeared by 0.1 eV, and their lifetimes, which would smooth peaks and dips, are left out.", "A reflectance is a flat surface's at normal incidence, and the colour is that of its mirror reflection in daylight. They and ε are means over polarisations. The film is free-standing and has that mean ε, and the sunlight is AM1.5G. The sphere is far smaller than the wavelength, and a value for a range is a mean over photon energy.", "The lowest plasmon is taken as the first energy at which ε₁ rises through zero with an ε₂ under 2, or under 5 if that zero is sharp. The strongest peak of energy loss can lie far higher. Over 8 eV ε₁ often grazes zero, so the plasmon can be many eV wide, and another zero could have counted. Its energy hasn't been tested against measurement."], "structure": {"cell": {"a": 3.154, "b": 18.209, "c": 3.124}, "sites": [["Sc", "2a", 0, 0, 0], ["Mg", "4i", 0, 0.1719, 0], ["Ir", "4j", 0, 0.4099, 0.5]], "relaxed_in": "r²SCAN", "starting_structure": "a calculated one from the Alexandria database"}, "values": {"unscreened_plasma_energy_of_free_electrons_eV": 5.12, "least_unscreened_plasma_energy_over_polarisations_eV": 4.55, "polarisation_of_plasmon_and_onset": "along b", "lowest_plasmon_eV": 10.96, "interband_onset_eV": null, "reflectance_percent": {"450 nm": 46, "550 nm": 58, "633 nm": 64, "650 nm": 64}, "permittivity_at_633_nm": {"ε1": -6.9, "ε2": 20}, "interband_ε2": {"0.5 eV": 26, "0.75 eV": 24, "1 eV": 25, "1.25 eV": 22, "1.5 eV": 28, "2 eV": 18, "3 eV": 9.5, "5 eV": 9.2}, "plasmonic_quality_−ε1/ε2_at_633_nm": 0.35, "colour_CIELAB": {"L*": 81, "a*": 1, "b*": 12, "C*": 12}, "sunlight_absorbed_by_an_opaque_piece_percent": 40, "daylight_through_a_10_nm_film_percent": 29, "width_of_hyperbolic_range_eV": 0.0, "absorption_of_a_small_sphere_in_water_um2_per_um3": {"400 to 700 nm": 22, "700 to 1350 nm": 4.0}, "mean_interband_ε2_from_800_to_2500_nm": 25}, "ground_state": {"method": "r²SCAN", "program": "dft", "energy_above_hull_meV_per_atom": 93, "magnetic_order": "none"}, "notes_on_the_results": {"notes": ["The free electrons' plasma energy is 5.12 eV (4.6 along a, 6.1 along b and 4.5 along c). The plasmon is given for light polarised along b, where the crystal conducts best. That polarisation's ε₁ first rises through zero at 3.30 eV, but with an ε₂ of 6.3 that is too damped to count as a plasmon. The lowest zero that is sharp, or has little loss, is the plasmon at 10.96 eV.", "Up to 8 eV, the mean ε₂ of the transitions between bands has local peaks of 27 at 0.5 eV and 29 at 1.6 eV. For light polarised along b, the ε₂ of the transitions between bands is already over 1 at 0.3 eV, the lowest energy that is looked at, so no onset is given. A clear window, in which it stays under 1 just above the plasmon, is looked for only where the plasmon lies under 5 eV.", "At 633 nm, depending on the polarisation, it reflects 62% along a, 70% along b and 61% along c, a contrast of 9 points.", "The absorption of a small sphere of it in water has no strong, clear peak between 0.5 and 5 eV, but rises to 51 μm² per μm³ by 5 eV. The sphere's plasmon needs ε₁ near −3.5 and a small ε₂.", "From 3.89 eV to 5.28 eV, ε₁ is negative for one polarisation and positive for another, and that is the widest of several such stretches. But to count as hyperbolic it has to be larger in size than ε₂ in both, and no such range is 0.05 eV wide. Within that stretch it comes nearest at 5.05 eV, where ε is −2.5 + 9.4i along a, 2.8 + 10i along b and −1.5 + 8.4i along c."]}, "run_times": {"this_property": ["r²SCAN single point with independent-particle optics (5 atoms, 630 k-points, 315-point k-mesh for the optics, 75 bands, k·p interpolation between the k-points): 61 s on 4 vCPUs (AMD EPYC)."]}}